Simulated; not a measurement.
{"material": "amorphous SiO₂/largely crystalline HfO₂ with an oxide layer of 75% Ga and 25% Te", "family": "dipole layers between amorphous silica and largely crystalline hafnia", "design": {"dopant": "Te", "codopant": "Ga", "share": 75}, "added_cations_1e14_per_cm2": {"Ga": 5.44, "Te": 1.81}, "method": "Learned potentials made this structure. NEP89 quenched the two films, and PET-MAD relaxed them, and then, with every mass set to 25 u, melted the middle of the stack at 5000 K, held it at 3200 K for 4.5 ps, cooled it to 1400 K in 9 ps and then to 100 K, and relaxed it. r²SCAN at 500 eV (PAW, Γ point, dipole correction) then relaxed it for up to 12 steps, towards 0.12 eV/Å. Atoms tagged 0 stayed where the potentials put them, and those tagged 2 moved as one body. The undoped stacks' and crystalline oxides' values were calculated beforehand in the DFT code, with the same PAW files. A threshold shift is the vacuum step of a blank, which is the same stack with a layer of HfO₂, less this stack's.", "check_against_measurements": "This method missed its check: for six elements, differences between mean shifts were 0.32 V off, where 0.25 was allowed and predicting no change gives 0.44. That supports a large change's direction, and not its size. The other quantities are unchecked. No measured shift was compared for Ga. No measured shift was compared for Te.", "limits": "There is no silicon channel, gate metal or fixed charge, and the layer was put at the interface by hand. The potentials have no explicit long-range electrostatics. PET-MAD's energies favour large dipoles more than r²SCAN's do, so it probably exaggerates differences between layers. The slab's free faces can set its gap. The melt's height is fixed by an assumed volume for each oxide, which the added thickness mostly repeats.", "note": "This is one small glass. Its step scatters from glass to glass by 0.6 to 1.2 V, depending on the layer, so only the mean of many is a prediction. A state's shares are as the DFT code divides it among the atoms, and another division would give other shares.", "zero_of_the_shifts": "The blank only adds HfO₂ to HfO₂, which should shift nothing, yet its vacuum step lies 0.26 ± 0.05 V from that of the stack with no layer, for an unknown cause. So the zero of these shifts is unsure by about that much, and those from the blank were mostly more negative than the measured ones. This layer's mean shift is negative from the blank and positive from the stack with no layer, so the calculation doesn't show which way it moves a threshold.", "threshold_shift_of_all_cells_V": {"mean": -0.071, "standard_error": 0.067, "cells": 128, "mean_from_the_stack_with_no_layer": 0.193}, "r2SCAN": {"vacuum_step_hafnia_less_silica_eV": -2.14, "slab_gap_eV": 3.759, "highest_filled_state_shares": {"O": 0.95, "Si": 0.01, "Hf": 0.03, "Ga": 0.01, "Te": 0.0}, "lowest_empty_state_shares": {"O": 0.49, "Si": 0.0, "Hf": 0.21, "Ga": 0.28, "Te": 0.02}, "threshold_shift_V": 0.5, "largest_force_left_eV_per_angstrom": 0.047, "dopants": {"Ga": {"effective_coordination_number": 4.05, "oxygen_bond_angstrom": 1.868, "share_of_its_oxygens_on_Si": 0.1, "share_of_its_oxygens_on_Hf": 0.76}, "Te": {"effective_coordination_number": 3.0, "oxygen_bond_angstrom": 1.888, "share_of_its_oxygens_on_Si": 0.0, "share_of_its_oxygens_on_Hf": 0.67}}, "Si_O_Si_bridges": 46, "oxygens_on_one_Si": 4, "O_O_bonds": 0}, "HSE06_on_that_structure": {"vacuum_step_hafnia_less_silica_eV": -2.246, "slab_gap_eV": 4.852}, "structure_from_the_learned_potentials": {"cell_angstrom": [10.5, 10.5, 29.0], "elements": "O O Si O Si O Si O O O O Si O Si O O Si O O O O O O Si O O O O Si O O O Si Si Si O O Si O O Si O Si O O Si Si O O Si O Si Si O Si Si O O O O O O O O O O O Si O O Si Si O O Hf Hf O O O Hf Hf O O O O Hf Hf O Hf O Hf Hf O O O O O O O Hf Hf O O O O O O O O O Hf Hf O O O Hf Hf O O Hf O Hf O O O O Hf O Hf Hf O Hf Hf O O O O O Hf O Hf O O O Ga O Ga O Ga O Te O O Ga O Ga O O Te O O O Ga O O", "tags": "000011001110110101010000001100001000010110110011101011110100011001001010111221221112122122212111212211112111122112121222212221112221122212121221111111111111111111111", "positions_angstrom": [[2.664, 7.051, 7.484], [5.564, 3.476, 7.956], [6.219, 0.589, 6.986], [2.446, 10.055, 8.896], [5.247, 4.074, 11.767], [5.987, 0.184, 10.415], [6.163, 3.412, 6.455], [1.375, 8.033, 5.451], [7.994, 1.927, 10.528], [6.805, 6.756, 10.099], [9.932, 8.109, 11.631], [8.824, 4.387, 7.273], [5.098, 5.729, 11.811], [8.085, 2.791, 11.902], [7.292, 1.156, 8.098], [0.615, 5.602, 11.347], [5.41, 6.345, 5.962], [4.134, 7.112, 9.804], [6.736, 7.254, 5.652], [0.381, 10.103, 10.198], [0.376, 8.959, 7.703], [8.032, 5.595, 7.953], [9.531, 3.603, 8.513], [0.558, 3.048, 8.535], [3.46, 4.846, 8.534], [6.916, 9.828, 6.251], [2.916, 1.263, 14.659], [4.758, 0.152, 12.839], [0.179, 8.973, 6.104], [4.008, 6.889, 5.268], [3.392, 2.081, 8.556], [5.607, 4.732, 5.638], [0.526, 3.945, 11.501], [7.649, 8.38, 6.443], [3.836, 6.4, 8.411], [9.908, 4.815, 6.133], [5.872, 1.86, 5.989], [9.65, 9.655, 11.128], [5.21, 6.528, 7.56], [1.304, 7.719, 9.847], [8.294, 0.22, 13.401], [7.77, 8.082, 8.054], [5.383, 6.988, 10.831], [9.423, 6.664, 9.635], [9.162, 8.438, 5.806], [3.307, 0.58, 7.933], [7.971, 6.798, 8.991], [9.645, 0.002, 12.5], [1.398, 3.922, 15.614], [0.934, 4.253, 6.027], [4.404, 3.444, 12.946], [4.21, 3.451, 8.819], [7.405, 0.667, 9.719], [7.861, 9.513, 17.591], [1.138, 9.174, 9.117], [5.776, 9.928, 11.865], [0.987, 2.714, 5.406], [4.696, 3.496, 10.359], [1.383, 4.032, 7.556], [1.86, 5.415, 5.394], [4.829, 0.07, 7.682], [0.991, 3.207, 10.086], [8.39, 9.904, 10.104], [2.594, 0.757, 6.478], [7.766, 3.491, 6.474], [7.982, 1.811, 13.222], [0.278, 0.039, 5.598], [2.464, 6.873, 5.864], [5.333, 8.359, 11.672], [0.528, 1.597, 7.787], [0.107, 6.965, 10.666], [1.073, 1.298, 6.257], [4.323, 5.296, 18.006], [1.718, 4.92, 18.168], [8.528, 5.304, 19.638], [2.459, 8.748, 23.312], [0.988, 8.751, 21.918], [8.817, 4.248, 15.497], [8.959, 8.759, 21.711], [2.461, 1.746, 23.311], [8.606, 8.899, 19.492], [10.133, 0.213, 19.788], [7.521, 7.131, 19.308], [1.313, 10.499, 23.732], [3.969, 3.877, 15.622], [2.46, 5.244, 23.309], [10.376, 3.497, 22.196], [7.256, 7.108, 16.364], [7.713, 5.25, 23.296], [3.758, 6.997, 23.682], [5.123, 6.999, 22.206], [0.81, 0.003, 18.035], [3.756, 10.497, 23.687], [7.42, 1.871, 17.937], [7.511, 0.061, 19.826], [4.57, 0.035, 20.044], [8.96, 1.749, 21.714], [9.615, 5.565, 17.91], [0.991, 5.247, 21.913], [5.12, 10.498, 22.208], [3.323, 5.207, 19.71], [5.233, 8.732, 18.211], [4.953, 1.942, 18.104], [5.511, 0.031, 15.973], [3.705, 8.752, 21.726], [10.009, 6.866, 20.121], [2.32, 7.018, 19.631], [4.898, 3.587, 20.04], [6.994, 4.955, 17.942], [6.235, 8.75, 21.912], [5.124, 3.498, 22.205], [6.125, 0.188, 17.795], [10.081, 3.523, 20.014], [6.237, 1.747, 21.919], [3.428, 8.861, 14.689], [10.378, 6.999, 22.194], [0.684, 6.877, 18.442], [9.01, 7.002, 23.664], [6.567, 10.496, 23.73], [7.712, 8.75, 23.297], [8.963, 5.25, 21.711], [3.767, 8.663, 19.62], [1.313, 3.499, 23.732], [9.008, 0.001, 23.674], [3.709, 1.745, 21.725], [2.382, 3.46, 20.127], [8.661, 1.787, 19.528], [2.021, 1.591, 18.505], [7.714, 1.747, 23.302], [10.375, 0.001, 22.199], [3.757, 3.494, 23.681], [2.848, 3.093, 14.113], [3.672, 1.877, 19.63], [6.237, 5.25, 21.911], [6.568, 3.502, 23.727], [1.315, 6.996, 23.727], [4.862, 6.865, 20.008], [9.008, 3.5, 23.667], [2.941, 5.25, 16.373], [3.709, 5.244, 21.725], [5.82, 6.774, 17.983], [0.991, 1.75, 21.917], [6.569, 7.0, 23.725], [0.805, 9.926, 16.09], [6.231, 3.299, 18.573], [6.839, 3.811, 11.924], [8.297, 5.594, 16.528], [7.193, 9.799, 12.648], [10.255, 3.457, 16.174], [8.444, 10.163, 14.892], [0.941, 8.296, 15.16], [10.231, 8.65, 18.251], [9.695, 7.626, 15.586], [8.258, 8.725, 15.99], [2.317, 9.449, 18.576], [1.012, 3.223, 18.847], [1.622, 7.165, 16.577], [4.561, 6.812, 16.224], [4.398, 7.267, 14.381], [2.889, 6.156, 14.367], [1.469, 3.465, 12.685], [7.576, 3.5, 19.948], [4.28, 0.108, 14.607], [9.472, 3.605, 11.844], [10.231, 2.306, 17.648]]}, "structure_after_r2SCAN": {"cell_angstrom": [10.5, 10.5, 29.0], "elements": "O O Si O Si O Si O O O O Si O Si O O Si O O O O O O Si O O O O Si O O O Si Si Si O O Si O O Si O Si O O Si Si O O Si O Si Si O Si Si O O O O O O O O O O O Si O O Si Si O O Hf Hf O O O Hf Hf O O O O Hf Hf O Hf O Hf Hf O O O O O O O Hf Hf O O O O O O O O O Hf Hf O O O Hf Hf O O Hf O Hf O O O O Hf O Hf Hf O Hf Hf O O O O O Hf O Hf O O O Ga O Ga O Ga O Te O O Ga O Ga O O Te O O O Ga O O", "tags": "000011001110110101010000001100001000010110110011101011110100011001001010111221221112122122212111212211112111122112121222212221112221122212121221111111111111111111111", "positions_angstrom": [[2.664, 7.051, 7.484], [5.564, 3.476, 7.956], [6.219, 0.589, 6.986], [2.446, 10.055, 8.896], [5.186, 4.209, 11.752], [5.936, 0.338, 10.383], [6.163, 3.412, 6.455], [1.375, 8.033, 5.451], [7.95, 2.051, 10.466], [6.778, 6.756, 10.08], [9.909, 8.193, 11.634], [8.824, 4.387, 7.273], [5.033, 5.859, 11.806], [8.04, 2.984, 11.786], [7.292, 1.156, 8.098], [0.654, 5.688, 11.289], [5.41, 6.345, 5.962], [4.112, 7.172, 9.777], [6.736, 7.254, 5.652], [0.325, 10.173, 10.164], [0.376, 8.959, 7.703], [8.032, 5.595, 7.953], [9.531, 3.603, 8.513], [0.558, 3.048, 8.535], [3.46, 4.846, 8.534], [6.916, 9.828, 6.251], [2.828, 1.633, 14.699], [4.588, 0.253, 12.718], [0.179, 8.973, 6.104], [4.008, 6.889, 5.268], [3.392, 2.081, 8.556], [5.607, 4.732, 5.638], [0.493, 4.053, 11.436], [7.649, 8.38, 6.443], [3.836, 6.4, 8.411], [9.908, 4.815, 6.133], [5.872, 1.86, 5.989], [9.614, 9.732, 11.121], [5.21, 6.528, 7.56], [1.29, 7.797, 9.865], [8.234, 0.47, 13.339], [7.77, 8.082, 8.054], [5.368, 7.08, 10.794], [9.395, 6.713, 9.659], [9.162, 8.438, 5.806], [3.307, 0.58, 7.933], [7.956, 6.8, 8.985], [9.583, 0.101, 12.484], [1.216, 4.356, 15.533], [0.934, 4.253, 6.027], [4.339, 3.609, 12.951], [4.21, 3.451, 8.819], [7.377, 0.753, 9.711], [7.629, 10.016, 17.503], [1.111, 9.228, 9.112], [5.706, 10.077, 11.815], [0.987, 2.714, 5.406], [4.664, 3.55, 10.369], [1.383, 4.032, 7.556], [1.86, 5.415, 5.394], [4.829, 0.07, 7.682], [0.994, 3.238, 10.084], [8.323, 9.981, 10.147], [2.594, 0.757, 6.478], [7.766, 3.491, 6.474], [7.989, 2.052, 13.126], [0.278, 0.039, 5.598], [2.464, 6.873, 5.864], [5.376, 8.488, 11.575], [0.528, 1.597, 7.787], [0.088, 7.048, 10.662], [1.073, 1.298, 6.257], [4.063, 5.88, 17.894], [1.46, 5.476, 18.053], [8.269, 5.866, 19.519], [2.196, 9.333, 23.186], [0.726, 9.336, 21.793], [8.618, 4.737, 15.384], [8.697, 9.344, 21.585], [2.198, 2.331, 23.186], [8.373, 9.459, 19.383], [9.892, 0.772, 19.683], [7.268, 7.682, 19.201], [1.051, 11.084, 23.607], [3.805, 4.406, 15.547], [2.197, 5.829, 23.184], [10.114, 4.082, 22.07], [7.04, 7.606, 16.257], [7.451, 5.834, 23.17], [3.495, 7.581, 23.556], [4.86, 7.583, 22.08], [0.567, 0.576, 17.906], [3.494, 11.082, 23.561], [7.206, 2.416, 17.799], [7.278, 0.627, 19.708], [4.327, 0.607, 19.938], [8.697, 2.333, 21.588], [9.356, 6.104, 17.792], [0.729, 5.831, 21.787], [4.858, 11.083, 22.083], [3.059, 5.796, 19.591], [4.983, 9.29, 18.078], [4.73, 2.468, 17.977], [5.42, 0.478, 15.813], [3.443, 9.337, 21.6], [9.759, 7.423, 19.992], [2.057, 7.605, 19.494], [4.654, 4.157, 19.901], [6.732, 5.492, 17.815], [5.972, 9.334, 21.787], [4.861, 4.082, 22.08], [5.922, 0.721, 17.646], [9.842, 4.1, 19.892], [5.975, 2.331, 21.794], [3.222, 9.288, 14.648], [10.116, 7.583, 22.069], [0.426, 7.427, 18.304], [8.748, 7.586, 23.538], [6.304, 11.081, 23.605], [7.45, 9.334, 23.172], [8.7, 5.835, 21.585], [3.522, 9.245, 19.488], [1.05, 4.083, 23.607], [8.746, 0.586, 23.548], [3.447, 2.33, 21.6], [2.146, 4.038, 20.019], [8.427, 2.346, 19.399], [1.782, 2.169, 18.404], [7.452, 2.332, 23.176], [10.112, 0.586, 22.073], [3.495, 4.078, 23.556], [2.751, 3.436, 14.109], [3.438, 2.442, 19.502], [5.975, 5.834, 21.786], [6.305, 4.086, 23.601], [1.053, 7.58, 23.601], [4.604, 7.44, 19.889], [8.745, 4.085, 23.541], [2.712, 5.75, 16.253], [3.446, 5.829, 21.6], [5.573, 7.331, 17.848], [0.728, 2.334, 21.791], [6.306, 7.585, 23.6], [0.616, 10.439, 15.985], [5.997, 3.83, 18.436], [6.784, 3.977, 11.862], [8.05, 6.071, 16.404], [7.08, 10.044, 12.682], [10.049, 3.94, 16.052], [8.37, 10.588, 14.876], [0.722, 8.817, 15.059], [10.01, 9.221, 18.15], [9.523, 8.089, 15.546], [8.065, 9.17, 15.939], [2.089, 10.073, 18.474], [0.778, 3.783, 18.744], [1.432, 7.717, 16.471], [4.382, 7.295, 16.061], [4.159, 7.716, 14.241], [2.647, 6.625, 14.258], [1.36, 3.588, 12.68], [7.33, 4.051, 19.822], [4.158, 0.467, 14.481], [9.411, 3.808, 11.701], [9.994, 2.81, 17.55]]}, "run_times": ["melt and quench of 2 cells with the learned potential PET-MAD, 64 runs (165 atoms): 2,039 to 6,008 s each on 4 vCPUs (AMD EPYC, Intel Xeon).", "r²SCAN relaxation, 128 runs (165 atoms): 120 to 684 s each on 16 vCPUs (AMD EPYC, Intel Xeon).", "HSE06 single point, 4 runs (165 atoms): 611 to 783 s each on 16 vCPUs (AMD EPYC)."]}